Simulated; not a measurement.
{"formula": "NaNiPO4", "space_group": "Pnma", "property": "dielectric response", "method": {"name": "r²SCAN+U (U = 2.4 eV on Ni) finite displacements for the vibrations and the Born charges, by forces and Berry phases, and HSE06 perturbation theory for the electronic permittivity, at 0 K, in its magnetic order", "program": "dft", "known_error": "In our tests of this method on magnetic insulators in which HSE06 gave a value, most of them with a U, the electronic permittivity was typically 5% from the measured one (12 crystals, whose mean errors reached 10%), and the static one typically 7% (15, many measured at room temperature, whose mean errors reached 21%)."}, "notes": ["Perturbation theory here doesn't take r²SCAN with spin, so the electronic permittivity is HSE06's, on the same structure.", "The indices and the reflectance, at normal incidence, hold well below the gap and above the vibrations, and the polarisability is by Clausius and Mossotti's relation. A single permittivity is a mean over directions, and the single index and the reflectance follow from the mean electronic permittivity. The principal indices are listed lowest first, and the birefringence is their spread.", "Tensors have x along a and y in the plane of a and b, and a Born tensor is that of the atom at its site's listed position, with a row for each direction of the field. An element's sites are numbered in the structure's order.", "The listed frequencies are harmonic, at Γ and transverse, with each degenerate set given once. Stability away from Γ wasn't calculated.", "The remaining notes are on the crystal's structure and ground state.", "In our tests on oxides of divalent Mn or Ni, the gap in r²SCAN with a U was mostly too narrow, by up to 1.8 eV.", "r²SCAN+U can choose the wrong magnetic order, or give one to a crystal that really has none."], "structure": {"cell": {"a": 8.819, "b": 6.682, "c": 4.984}, "sites": [["Na", "4c", 0.1466, 0.25, 0.477], ["Ni", "4a", 0, 0, 0], ["P", "4c", 0.3225, 0.25, 0.9678], ["O", "4c", 0.1449, 0.25, 0.9535], ["O", "4c", 0.382, 0.25, 0.261], ["O", "8d", 0.1224, 0.5631, 0.3218]], "relaxed_in": "r²SCAN+U (U = 2.4 eV on Ni)", "starting_structure": "a calculated one from the Materials Cloud three-dimensional crystals database, as copied in the data set Massive Atomic Diversity"}, "values": {"static_permittivity": 12.7, "electronic_permittivity": 2.96, "ionic_permittivity": 9.75, "refractive_index": 1.72, "principal_refractive_indices": [1.718, 1.719, 1.723], "birefringence": 0.005, "reflectance_below_the_gap": 0.07, "electronic_polarisability_Å3_per_formula_unit": 6.92, "static_permittivity_tensor": [[11.1, 0, 0], [0, 18.8, 0], [0, 0, 8.22]], "electronic_permittivity_tensor": [[2.95, 0, 0], [0, 2.95, 0], [0, 0, 2.97]], "born_charges_e": [{"site": "Na", "mean": 1.09, "tensor": [[1.11, 0, -0.01], [0, 1.06, 0], [-0.03, 0, 1.09]]}, {"site": "Ni", "mean": 2.27, "tensor": [[2.16, 0.16, 0.2], [-0.06, 2.4, -0.09], [0.12, 0.17, 2.24]]}, {"site": "P", "mean": 3.61, "tensor": [[3.82, 0, 0.22], [0, 3.24, 0], [-0.16, 0, 3.78]]}, {"site": "O1", "mean": -1.8, "tensor": [[-2.76, 0, -0.08], [0, -1.52, 0], [0.13, 0, -1.12]]}, {"site": "O2", "mean": -1.79, "tensor": [[-1.46, 0, -0.65], [0, -1.43, 0], [-0.58, 0, -2.47]]}, {"site": "O3", "mean": -1.69, "tensor": [[-1.43, -0.38, -0.36], [-0.37, -1.88, -0.58], [-0.41, -0.6, -1.76]]}], "infrared_active_frequencies_cm-1": [52, 97, 126, 141, 165, 173, 187, 193, 200, 206, 219, 222, 244, 249, 256, 291, 296, 349, 357, 375, 436, 468, 471, 546, 550, 583, 591, 615, 917, 920, 952, 975, 1053, 1074, 1078], "permittivity_that_each_adds": [4.28, 0.68, 0.74, 0.81, 0.01, 0.0, 0.44, 0.19, 0.09, 0.09, 0.0, 0.08, 0.2, 0.12, 0.16, 0.44, 0.06, 0.16, 0.19, 0.02, 0.01, 0.01, 0.01, 0.04, 0.05, 0.03, 0.05, 0.12, 0.05, 0.1, 0.14, 0.05, 0.14, 0.03, 0.15], "other_optical_frequencies_cm-1": [55, 99, 116, 121, 122, 143, 158, 168, 170, 190, 200, 202, 206, 214, 226, 248, 254, 280, 285, 298, 304, 308, 345, 353, 359, 438, 440, 447, 454, 473, 545, 561, 571, 579, 610, 626, 638, 919, 926, 945, 1019, 1043, 1093, 1107, 1115, 1129], "highest_polar_longitudinal_frequency_cm-1": 1165}, "ground_state": {"method": "r²SCAN+U", "program": "dft", "energy_above_hull_meV_per_atom": 0, "magnetic_order": "antiferromagnetic"}, "notes_on_the_results": {"notes": ["Of the 9.75 that the ions add to the mean permittivity, 4.28 comes from the vibration at 52 cm⁻¹ (kinetic energy 80% Ni and 17% O) and 0.81 from that at 141 cm⁻¹ (66% Ni, 19% O and 11% Na). The polar vibrations' mean frequency, weighted by what each adds and taken over inverse squares, is 74 cm⁻¹.", "The lowest optical vibration's kinetic energy is 80% Ni and 17% O, and the highest one's 59% O and 41% P.", "The structure's symmetry forbids piezoelectricity.", "For comparison, the crystal was relaxed again and calculated wholly in PBEsol, with a U of 6.2 eV on Ni. Its volume there is 0.4% larger. Its gap on the k-mesh is then 3.59 eV. That gives a mean electronic permittivity of 3.25 and a static one of 17.5, with the lowest vibration at 38 cm⁻¹. That relaxation, and any run in PBEsol with phonons or Berry phases, count in this record's times, but not in its values."]}, "run_times": {"this_property": ["r²SCAN+U finite-difference Γ-point phonons with their ground state (28 atoms, 36 k-points, spin-polarised): 14 min on 16 vCPUs (Intel Xeon).", "r²SCAN+U single point with Berry-phase polarisation, 26 runs (28 atoms, 60 k-points, spin-polarised): 14 to 61 s each on 16 vCPUs, summing to 18 min.", "HSE06 single point (28 atoms, 12 k-points, spin-polarised): 18 s on 16 vCPUs (AMD EPYC).", "HSE06 DFPT permittivity and Born charges with their ground state (28 atoms, 12 k-points, further k-points of its own for the field's response, spin-polarised): 5.5 min on 32 vCPUs (Intel Xeon).", "PBEsol+U single point (28 atoms, 36 k-points, spin-polarised): 18 s on 4 vCPUs (AMD EPYC).", "PBEsol+U single point (28 atoms, 120 k-points, spin-polarised): 17 s on 16 vCPUs (AMD EPYC).", "PBEsol+U relaxation (28 atoms, 36 k-points, spin-polarised, 6 steps): 15 s on 16 vCPUs (AMD EPYC).", "PBEsol+U single point with band energies, 3 runs (28 atoms, 120 k-points, spin-polarised): from 19 s (bands at 24 k-points) to 34 s (bands at 82 k-points) on 16 vCPUs (AMD EPYC), summing to 76 s.", "PBEsol+U DFPT Γ-point phonons, permittivity and Born charges with their ground state (28 atoms, 36 k-points, further k-points of its own for the field's response, spin-polarised): 6.4 min on 16 vCPUs (Intel Xeon).", "Together these used 14 vCPU-hours."]}}